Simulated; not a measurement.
{"formula": "CaLa3Sn2", "space_group": "Ibam", "property": "orbital make-up of the electronic states", "method": {"name": "r²SCAN, with Löwdin's projections of the states", "program": "our DFT code", "known_error": "In our tests on 61 crystals, our DFT code and VASP agreed within 0.05 eV on a centre and 1 point on a share nine times in ten, but another choice of orbitals often changes a share by 10 to 60% of itself, and typically moves a centre by 0.1 eV, or by 0.3 for an early metal's d and 0.7 for a metal's p."}, "notes": ["Our DFT code projects the states on free atoms' orbitals, made orthogonal by Löwdin's method, and our own script averages over energy, so counts and shares are approximate.", "A shell's centre is the mean energy of the middle 80% of its filled states, over all its element's atoms, and its marks are the means around their 10% and 90% points. Its count includes its share of the bonds, so a formally empty shell has one too.", "Energies are from the Fermi level, and states are counted down to −12 eV, or −17 for La 5d, Sn 5s and Sn 5p. A shell may have gaps between its marks, so its centre is a mean and needn't be a level. Weight in a distant band can pull a mark far out, and the centre too.", "Densities of states are of both spins, and are converged to about 5%, except beside narrow peaks and in dips. Those at the Fermi level are averaged over about 0.1 eV, so beside a steep edge they take in its tail.", "The rest of the states lies in shells that aren't named, such as most elements' outer s, or in no orbital, as between the atoms. Most metals' empty p shells aren't projected on, so their neighbours' counts and shares take in part of that weight.", "The empty d shell of Ca is projected on for the shares, and not for the counts.", "The d shells of Ca and La are wide enough to take in part of the neighbours' states, so their weight in the filled states and at the Fermi level can be too high.", "The f shell of La is empty in the free atom, so its count is mixed in from other states, and its weight in the filled states and at the Fermi level depends much on the projection.", "These states are calculated without spin–orbit coupling, which would split Sn 5p.", "The remaining notes are on the crystal's structure and ground state.", "r²SCAN can give a metal moments that are too large, or that the real one lacks, and can choose the wrong order."], "values": {"filled_shells": {"La 5d": {"electrons_per_atom": 2.1, "centre_eV": -1.44, "lower_mark_eV": -4.6, "upper_mark_eV": -0.4}, "La 4f": {"electrons_per_atom": 0.1, "centre_eV": -1.06, "lower_mark_eV": -2.9, "upper_mark_eV": -0.2}, "Sn 5s": {"electrons_per_atom": 1.4, "centre_eV": -6.97, "lower_mark_eV": -7.3, "upper_mark_eV": -6.3}, "Sn 5p": {"electrons_per_atom": 3.2, "centre_eV": -1.6, "lower_mark_eV": -2.6, "upper_mark_eV": -0.8}}, "states_at_the_fermi_level_per_eV_per_atom": 0.38, "mean_states_per_eV_per_atom_in_ranges_from_the_fermi_level": {"−1.5 to 0 eV": 0.89, "−0.3 to 0 eV": 0.41, "0 to 0.3 eV": 0.46, "0 to 1.5 eV": 1.19}, "shares_at_the_fermi_level_percent": {"La 5d": 61, "Sn 5p": 14, "Ca 3d": 9, "La 4f": 8, "Sn 5s": 1, "the rest": 8}, "states_at_the_fermi_level_per_eV_per_atom_of_its_element": {"Ca 3d": 0.2, "La 5d": 0.46, "La 4f": 0.062, "Sn 5s": 0.009, "Sn 5p": 0.16}}, "structure": {"cell": {"a": 6.824, "b": 17.801, "c": 6.723}, "sites": [["Ca", "4a", 0, 0, 0.25], ["La", "4b", 0.5, 0, 0.25], ["La", "8j", 0.2493, 0.3194, 0], ["Sn", "8j", 0.2462, 0.132, 0]], "relaxed_in": "r²SCAN", "starting_structure": "a calculated one from the Alexandria database"}, "ground_state": {"method": "r²SCAN", "program": "our DFT code", "energy_above_hull_meV_per_atom": 18, "magnetic_order": "ferromagnetic"}, "notes_on_the_results": {"notes": ["Within 1.5 eV of the Fermi level the density of states, per eV and atom and averaged over about 0.1 eV, is highest (3.17) at the upper end of that range. Within 1.5 eV of the Fermi level it is lowest (0.38) at −0.05 eV."]}, "run_times": {"this_property": ["Our DFT code, r²SCAN single point with density of states, 2 runs (12 atoms, 6×6×6 k-mesh, 11×11×11 k-mesh for the density of states, spin-polarised): 4.1 to 7.9 min each on 16 vCPUs (Intel Xeon).", "Of these, the runs added for the analysis of the shells (methods run: r²SCAN) used 65 vCPU-minutes.", "Of these, the runs added for the analysis of the Fermi level (methods run: r²SCAN) used 2.1 vCPU-hours.", "A calculation may also rest on runs that weren't added for it."]}}